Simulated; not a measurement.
{"formula": "SnO2", "space_group": "P4_2/mnm", "property": "point defect", "of": {"defect": "interstitial Li"}, "method": {"name": "HSE06 supercell at one k-point, with the atoms held where r²SCAN left them after a search in PBEsol, and corrected for its size", "program": "VASP 6.6.1, with our DFT code for the band gap and the permittivities, and pydefect 0.10.1 for the correction", "known_error": "This sort of defect wasn't checked systematically, but donors' levels deeper than 0.1 eV were 0.3 eV from measured ones on average, and anion vacancies' 0.5 eV."}, "notes": ["Charges from +1 to −1 were calculated, in a supercell of 72 atoms whose images lie 9.5 Å apart. There, at one mean-value k-point, away from Γ, VASP relaxed eight defect structures with PBEsol, and then, with r²SCAN, the best at each charge that the defect held. A relaxation stops, often at its first step in the second functional, once it is predicted to gain under 4 meV more in the first or 8 meV in the second, and that gain is counted. One that runs out of steps may have up to 50 meV left. The size correction (after Kumagai and Oba) uses a static permittivity of 9.6 to 11.9 by axis.", "Only the nearest neighbours are listed, so longer bonds may be left out.", "The remaining notes are on the crystal's structure and ground state.", "The gap of an oxide of Zn, Cd, In or tetravalent Sn in r²SCAN is often half the real one."], "caution": "Some of these results are doubtful; see the notes after them.", "values": {"host_band_gap_eV": 2.84, "stable_charges": [1, 0], "transition_levels": [{"charges": "+1/0", "above_valence_band_eV": 2.82, "below_conduction_band_eV": 0.03, "kind": "shallow donor"}]}, "structure": {"cell": {"a": 4.76, "c": 3.201}, "sites": [["Sn", "2a", 0, 0, 0], ["O", "4f", 0.3059, 0.3059, 0]], "relaxed_in": "r²SCAN", "starting_structure": "a calculated one from the Materials Project"}, "ground_state": {"method": "r²SCAN", "program": "our DFT code", "energy_above_hull_meV_per_atom": 0, "magnetic_order": "none"}, "notes_on_the_results": {"notes": ["VASP then ran HSE06 on two of the defect's structures and on the perfect cell, with the atoms held. Those are the states that were stable in r²SCAN or might become so, and the hybrid hasn't tested any other charge. The valence-band top is the perfect cell's highest level, moved by r²SCAN's step from its k-point to the true top, and the gap of 2.8 eV is HSE06's by our DFT code. These values leave out spin–orbit coupling, which hardly changes the ground state's gap.", "As the Fermi level rises through the gap, the defect's charge goes from +1 to 0. (+1/0) is shallow: no deeper state of its electron was found, and a hydrogen-like model with a calculated band mass of 0.22 free-electron masses binds it by roughly 0.025 eV. No negative state was found to be stable in the gap.", "Counting from the valence-band top, the study from r²SCAN's energies, in the same gap, has (+1/0) shallow, about 0.025 eV from the conduction-band bottom by a hydrogen-like model.", "At a charge of +1, it has 4 O at 1.84 to 1.87 Å.", "In HSE06 some of the charge is in a band at a charge of 0, so that state is left out.", "These further numbers aren't settled. A state at a charge of 0 isn't counted, since some of the charge is in a band. If it is counted, then by HSE06's own states, at +1 and 0, (+1/0) lies 0.68 eV inside the conduction band. The energy of so spread an electron depends on the cell. At its one k-point, the perfect crystal's lowest empty level lies 1.02 eV above the conduction-band bottom, and the electron gains up to 0.15 eV by exchange with itself.", "A shallow level's depth isn't the hybrid's own, since the model takes its mass and permittivity from the study in r²SCAN. HSE06 often makes so wide a gap too narrow, by a few tenths of an eV or, in the widest, by over 2 eV, so levels may lie further from one edge or both than is given, and one just inside the true gap may be missed.", "The remaining notes are on the crystal's structure and ground state.", "The crystal's relaxation began in space group Pnnm with 6 atoms in the primitive cell, and ended within 0.03 Å of the higher symmetry of space group P4_2/mnm."]}, "run_times": {"this_property": ["Our DFT code, r²SCAN single point (6 atoms, 175 k-points): 5 s on 4 vCPUs (AMD EPYC).", "Our DFT code, HSE06 single point (6 atoms, 175 k-points): 10 s on 16 vCPUs (AMD EPYC).", "Our DFT code, r²SCAN single point with band energies (6 atoms, 250 k-points, bands at 4 k-points): 5 s on 4 vCPUs (AMD EPYC).", "Our DFT code, r²SCAN DFPT Γ-point phonons, permittivity and Born charges with their ground state (6 atoms, 192 k-points, further k-points of its own for the field's response): 42 s on 4 vCPUs (AMD EPYC).", "pydefect, finite-size charge corrections, 9 runs: 2 to 3 s each on 4 vCPUs, summing to 20 s.", "Its runs, timed or not, include those on the perfect crystal, and the semilocal search for the defect's structures."]}}